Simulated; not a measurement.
{"formula": "V2Se3", "space_group": "C2/m", "property": "refractive index and optical absorption", "method": {"name": "r²SCAN+rVV10 by independent particles, moved to HSE06's gap, without excitons, local fields, phonons or spin–orbit coupling", "program": "dft", "known_error": "We have no test on magnets, and in our tests on 54 other crystals with direct gaps over 1.2 eV, it missed the refractive index measured below the gap by 3% on average."}, "notes": ["In a magnet one shift for all transitions is crude, and those within an ion's own shell, which colour many such crystals, are missing. Its magnetic order, with its orbitals, has less symmetry than the given structure, and so adds to any difference between polarisations. Domains, or warmth, would average that part out. Local fields would lower the index and the absorption most for light polarised perpendicular to its layers. In our tests on four layered semiconductors, that index less the one within the layers was 0.2 to 0.6 too high, so a large birefringence may be half the real one, and a small one many times too small or of the wrong sign.", "HSE06 can open a false gap in a magnetic chalcogenide, pnictide or intermetallic compound of V, Cr, Fe, Co or Ni that is really a metal, or make a real gap far too wide: in one of our tests three times the measured one.", "The onsets share the error of HSE06's gap. In our tests on 44 magnetic insulators of 3d metals, HSE06 missed the measured gap, mostly an edge of absorption, by 0.7 eV on average, and was usually too wide.", "The remaining notes are on the crystal's structure and ground state.", "Without a U, the gap in r²SCAN+rVV10 of a compound with moments on an open d shell can be several times too narrow.", "r²SCAN+rVV10 can choose the wrong magnetic order, or give one to a crystal that really has none."], "caution": "The crystal's structure or ground state is in some doubt; see the notes after the results.", "values": {"refractive_index_at_long_wavelengths": 4.85, "electronic_permittivity": 23.5, "refractive_index_at_589_nm": 3.47, "refractive_index_at_589_nm_by_polarisation": {"at 18° from c": 3.26, "at 50° from a": 3.59, "at 42° from b": 3.61}, "birefringence_at_long_wavelengths": 2.053, "birefringence_at_589_nm": 0.356, "abbe_number": null, "onset_of_direct_absorption_at_1_per_μm_eV": 0.38, "onset_above_band_gap_eV": 0.08, "onset_of_direct_absorption_at_10_per_μm_eV": 0.61, "direct_absorption_at_589_nm_per_μm": 33, "efficiency_of_an_ideal_solar_cell_0.5_μm_thick_by_direct_absorption_percent": 5.3}, "structure": {"cell": {"a": 13.128, "b": 3.243, "c": 11.438, "beta": 123.93}, "sites": [["V", "4i", 0.0824, 0, 0.1363], ["V", "4i", 0.2584, 0, 0.6038], ["Se", "4i", 0.0831, 0, 0.356], ["Se", "4i", 0.3103, 0, 0.2938], ["Se", "4i", 0.398, 0, 0.0257]], "relaxed_in": "r²SCAN+rVV10", "starting_structure": "a calculated one, made by putting other elements into a structure from the Materials Project or the Crystallography Open Database and relaxing it with the learned potential PET-OMat"}, "ground_state": {"method": "r²SCAN+rVV10", "program": "dft", "energy_above_hull_meV_per_atom": 158, "magnetic_order": "antiferromagnetic"}, "notes_on_the_results": {"notes": ["Every transition is moved down by 0.05 eV, which makes the least direct gap 0.35 eV, as in HSE06. The band gap in HSE06 is 0.31 eV, and without phonons nothing is absorbed between the two.", "The transition across r²SCAN+rVV10's least direct gap is weak: its Kane energy 2|p|²/m is 0.15 eV, as a mean over polarisations. The first transition at that point whose mean Kane energy is 1 eV or more lies 2.80 eV higher.", "Some polarisation reaches 1 per μm at 0.35 eV, and at 0.55 eV all of them do, a spread of 0.20 eV. The first polarisation lies along b and the last at 22° from a, 82° apart.", "Up to 7 eV, the mean ε₂, smoothed, has peaks of 17 at 0.8 eV and 12 at 3.6 eV.", "Light of 589 nm lies above the direct gap, so the index there is the real part of a complex one, which we haven't tested and which can change fast with the wavelength. The mean index doesn't rise from 656 nm to 486, where it is 3.44 and 2.94, so it has no Abbe number.", "Sunlight (AM1.5G) offers 68.9 mA/cm² above the band gap of 0.31 eV, of which a film 500 nm thick on a mirror, with no reflection at its front, absorbs 67.2. With only the radiative loss of a perfect absorber with that gap, a film's efficiency would be 5.3%.", "The remaining notes are on the crystal's structure and ground state.", "Another structure of this formula, one built by analogy in space group P-1, lies 151 meV per atom below the crystal.", "In its magnetic order, a distortion strains the crystal by up to 0.3% and shifts atoms by up to 0.04 Å, which is averaged out in the structure that is given."]}, "run_times": {"this_property": ["HSE06 single point with band energies (20 atoms, 18 k-points, bands at 8 k-points, spin-polarised): 86 s on 16 vCPUs (AMD EPYC).", "PBEsol+U single point, 6 runs (20 atoms, 8 k-points, spin-polarised): 11 to 19 s each on 4 vCPUs, summing to 79 s.", "PBEsol+U search for the lowest filling of the orbitals (20 atoms, 8 k-points, spin-polarised, light settings): 4.8 min on 4 vCPUs (Intel Xeon Platinum 8259CL).", "HSE06 single point (20 atoms, 18 k-points, spin-polarised): 9.6 min on 16 vCPUs (AMD EPYC).", "r²SCAN+rVV10 single point with independent-particle optics, 2 runs (20 atoms, 108 k-points, spin-polarised): 2.0 min (1 k-point for the optics, 65 empty bands) and 69 min (118 empty bands) on 16 vCPUs (AMD EPYC).", "Together these used 22 vCPU-hours."]}}